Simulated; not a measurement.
{"formula": "SrPt4Bi", "space_group": "F-43m", "property": "optical response and colour of a metal", "method": {"name": "r²SCAN", "program": "dft", "known_error": "In our tests on 21 metals, its reflectance near 633 nm missed the measured one by 4 percentage points in the median, but by 19 to 28 in copper, TiN and AuAl₂, and in an earlier test by 38 in VN."}, "notes": ["The spectrum is that of independent particles, without local fields or spin–orbit coupling. The free electrons' damping isn't calculated, but taken as 0.1 eV. The transitions between bands are smeared by 0.1 eV, and their lifetimes, which would smooth peaks and dips, are left out.", "A reflectance is a flat surface's at normal incidence, and the colour is that of its mirror reflection in daylight. They and ε are means over polarisations. The film is free-standing and has that mean ε, and the sunlight is AM1.5G. The sphere is far smaller than the wavelength, and a value for a range is a mean over photon energy. The dip is the lowest clear local minimum from 390 to 750 nm, and its place is only rough.", "The lowest plasmon is taken as the first energy at which ε₁ rises through zero with an ε₂ under 2, or under 5 if that zero is sharp. The strongest peak of energy loss can lie far higher. Over 8 eV ε₁ often grazes zero, so the plasmon can be many eV wide, and another zero could have counted. Its energy hasn't been tested against measurement."], "caution": "The crystal's structure or ground state is in some doubt; see the notes after the results.", "structure": {"cell": {"a": 7.755}, "sites": [["Sr", "4a", 0, 0, 0], ["Pt", "16e", 0.6248, 0.6248, 0.6248], ["Bi", "4c", 0.25, 0.25, 0.25]], "relaxed_in": "r²SCAN", "starting_structure": "a calculated one from the Alexandria database"}, "values": {"unscreened_plasma_energy_of_free_electrons_eV": 3.11, "lowest_plasmon_eV": 12.63, "interband_onset_eV": null, "reflectance_percent": {"450 nm": 54, "550 nm": 50, "633 nm": 59, "650 nm": 60}, "permittivity_at_633_nm": {"ε1": -5.5, "ε2": 18}, "dip_in_reflectance": {"wavelength_nm": 570, "reflectance_percent": 46}, "interband_ε2": {"0.5 eV": 29, "0.75 eV": 86, "1 eV": 78, "1.25 eV": 36, "1.5 eV": 26, "2 eV": 16, "3 eV": 14, "5 eV": 8.2}, "plasmonic_quality_−ε1/ε2_at_633_nm": 0.31, "colour_CIELAB": {"L*": 76, "a*": 4, "b*": -3, "C*": 5}, "sunlight_absorbed_by_an_opaque_piece_percent": 39, "daylight_through_a_10_nm_film_percent": 26, "absorption_of_a_small_sphere_in_water_um2_per_um3": {"400 to 700 nm": 15, "700 to 1350 nm": 4.3}, "mean_interband_ε2_from_800_to_2500_nm": 55}, "ground_state": {"method": "r²SCAN", "program": "dft", "energy_above_hull_meV_per_atom": 101, "magnetic_order": "none"}, "notes_on_the_results": {"notes": ["The mean ε₁ first rises through zero at 0.44 eV, but with an ε₂ of 41 that is too damped to count as a plasmon. The lowest zero that is sharp, or has little loss, is the plasmon at 12.63 eV.", "Up to 8 eV, the mean ε₂ of the transitions between bands has local peaks of 88 at 0.8 eV and 20 at 2.7 eV. It is already over 1 at 0.3 eV, the lowest energy that is looked at, so no onset is given. A clear window, in which it stays under 1 just above the plasmon, is looked for only where the plasmon lies under 5 eV.", "Between 0.5 and 5 eV, a small sphere of it in water absorbs with its most prominent peak at 2.08 eV, where its cross-section for each volume is 16 μm² per μm³ and ε is −1.6 + 14i. By 5 eV that cross-section has risen further, to 64. The sphere's plasmon needs ε₁ near −3.5 and a small ε₂.", "The remaining notes are on the crystal's structure and ground state.", "Spin–orbit coupling takes the ground state's density of states at the Fermi level from 0.78 to 0.57 per eV per atom. So large a change may come from a sharp peak, and is then unreliable."]}, "run_times": {"this_property": ["r²SCAN single point with independent-particle optics (6 atoms, 8×8×8 k-mesh, 109 bands, k·p interpolation between the k-points): 34 s on 4 vCPUs (Intel Xeon)."]}}